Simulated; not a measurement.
{"material": "amorphous Si₄₆B₃₁Ti₁₄Al₉ oxide", "family": "silicate glasses and oxynitrides", "design": {"base": "Si", "second": "Al", "second_percent": 9, "third": "B", "third_percent": 31, "fourth": "Ti", "fourth_percent": 14, "nitrogen": 0}, "nominal_atomic_percent": {"Al": 3.21, "B": 11.07, "O": 64.29, "Si": 16.43, "Ti": 5.0}, "method": "One cell of this glass, which learned potentials quenched from the melt and DFT then relaxed. One cell's values scatter about the glass's. Springs kept the hot anions from pairing. So fast a quench leaves more disorder than a real glass has, and the composition may really crystallise or unmix. VASP then calculated the cells in r²SCAN+rVV10 at one k-point, without spin. A cell counts as relaxed if no force is over 0.15 eV/Å. A learned potential proposes how the ions follow a strain or a field, and directions in which it slides are pinned. That can leave one cell's modulus a fifth too high. The moduli are Voigt's averages, an upper bound. Neighbours are counted within 1.32 times the cation's usual distance to its three nearest anions, and their means are over the cations. The mean bond length averages each kind of bond's median. The formation energy is from the elements' crystals and molecules, whose runs had their own cutoff and k-meshes, with no correction. The electrons' responses are plain r²SCAN's. The spectrum is of independent electrons on a finer mesh, with the empty bands raised by HSE06's shift. Tauc's line is fitted where α is 30,000 to 200,000 per cm, and no gap is given where it ends well below the cells' lowest transitions. The index is at 633 nm, from ε∞ in a finite field, with that spectrum's dispersion.", "check_against_measurements": {"summary": "Against measurements on dense films and bulk glasses of oxides and oxynitrides, this method's mean error, and its root-mean-square error in a change, were: density 1% low and 5% (45 cases); Young's modulus 18% low and 21% (29 cases); index 1% high and 3% (34 cases); dielectric constant κ 3% low and 37% (76 cases); Tauc gap 13% low and 23% (31 cases, and 1 with no value). Over amorphous materials of all sorts, they were 1% high and 2% for 50 bond lengths, and 1% high and 13% for 53 coordination numbers. No formation energy or thermal conductivity was compared.", "properties": {"density": {"bar": "met", "least_change_taken_as_resolved": "12%"}, "Young's modulus": {"bar": "missed, with an error in a change of 21% (23% among films), against a bar of 11% and 64% for predicting no change", "least_change_taken_as_resolved": "26%"}, "refractive index": {"bar": "missed, with an error in a change of 4.1% among films, against a bar of 3.5% and 19% for predicting no change", "least_change_taken_as_resolved": "7%"}, "dielectric constant κ": {"bar": "missed, with an error in a change of 37% (45% among films), against a bar of 15% and 90% for predicting no change", "least_change_taken_as_resolved": "57%"}, "Tauc gap": {"bar": "missed, with an error in a change of 23%, against a bar of 9% and 39% for predicting no change", "least_change_taken_as_resolved": "26%"}, "mean bond length": {"bar": "missed, with an error in a change of 2.7% among films, against a bar of 2% and 22% for predicting no change", "least_change_taken_as_resolved": "4%"}, "mean coordination number": {"bar": "missed, with an error in a change of 13% (15% among films), against a bar of 10% and 69% for predicting no change", "least_change_taken_as_resolved": "17%"}}}, "atoms_in_the_cell": {"Al": 4, "B": 10, "O": 63, "Si": 16, "Ti": 5}, "density_g_per_cm3": 2.437, "youngs_modulus_gpa": 66.41, "mean_coordination": 3.886, "mean_bond_length_angstrom": 1.625, "formation_energy_ev_per_atom": -2.902, "bulk_modulus_gpa": 44.999, "shear_modulus_gpa": 26.479, "failures": [], "structure_from_the_learned_potential": {"cubic_cell_side_angstrom": 10.925, "positions_angstrom": {"Al": [[8.749, 1.133, 5.883], [6.886, 1.772, 1.099], [6.571, 8.393, 10.904], [0.503, 6.9, 6.162]], "B": [[6.838, 0.45, 3.766], [8.516, 3.877, 6.171], [2.909, 7.019, 4.604], [6.863, 8.951, 3.563], [4.773, 9.904, 3.478], [7.095, 0.603, 7.775], [5.085, 10.665, 10.912], [2.958, 2.774, 9.405], [7.238, 8.166, 6.738], [2.156, 5.188, 9.349]], "O": [[7.535, 10.073, 3.732], [2.098, 0.524, 1.389], [2.83, 6.373, 9.304], [10.721, 6.073, 7.496], [2.976, 1.427, 3.682], [3.954, 1.957, 8.82], [6.029, 8.671, 6.306], [1.809, 6.444, 5.13], [4.02, 10.287, 10.111], [7.884, 8.716, 9.884], [1.166, 10.45, 3.684], [9.164, 4.893, 9.347], [8.908, 5.802, 2.637], [10.861, 4.408, 3.597], [1.869, 0.121, 7.934], [4.289, 5.26, 1.311], [7.659, 7.718, 3.688], [7.304, 7.318, 7.785], [9.981, 6.681, 4.85], [1.071, 2.925, 1.754], [7.15, 7.283, 1.164], [10.14, 7.295, 9.864], [2.403, 3.931, 3.873], [5.803, 9.78, 0.676], [10.017, 0.386, 5.041], [4.339, 2.751, 5.422], [4.75, 3.285, 2.949], [2.17, 2.254, 10.357], [10.843, 1.171, 0.09], [9.945, 0.352, 2.395], [3.771, 8.892, 7.869], [7.183, 1.173, 4.978], [5.56, 8.783, 3.317], [7.27, 2.944, 9.372], [1.704, 8.784, 9.508], [4.872, 6.608, 7.388], [8.199, 0.17, 7.25], [6.334, 5.413, 2.887], [3.697, 7.894, 5.346], [1.706, 5.471, 1.835], [6.818, 1.201, 2.664], [5.32, 0.061, 4.153], [8.523, 4.554, 4.949], [3.36, 6.807, 3.328], [7.759, 4.445, 7.158], [6.366, 1.761, 7.278], [6.43, 3.494, 1.016], [9.182, 2.739, 6.328], [6.405, 0.176, 8.887], [0.69, 8.556, 6.612], [8.406, 8.45, 6.047], [3.108, 7.546, 0.779], [5.38, 7.635, 9.771], [2.908, 4.069, 9.027], [4.375, 0.175, 6.687], [6.484, 5.328, 9.222], [8.285, 1.028, 0.397], [9.816, 9.649, 0.396], [5.452, 1.13, 0.076], [3.552, 9.9, 2.936], [0.83, 5.116, 9.658], [10.075, 9.677, 8.745], [10.014, 8.996, 3.809]], "Si": [[9.458, 8.794, 9.972], [3.603, 2.875, 3.981], [7.451, 6.464, 2.455], [1.283, 4.19, 2.73], [5.991, 6.697, 8.565], [1.29, 1.736, 0.671], [10.43, 5.897, 9.074], [5.474, 4.346, 1.977], [9.646, 0.303, 0.792], [10.482, 10.569, 3.732], [9.062, 8.069, 4.647], [3.121, 6.297, 1.816], [9.585, 5.249, 3.993], [7.744, 4.389, 8.778], [4.527, 8.044, 6.692], [2.423, 0.135, 2.917]], "Ti": [[3.565, 10.78, 8.275], [5.815, 1.891, 9.247], [0.796, 9.517, 8.099], [5.365, 1.299, 5.737], [3.259, 8.009, 9.941]]}}, "structure_relaxed_by_dft": {"cubic_cell_side_angstrom": 10.922, "positions_angstrom": {"Al": [[8.732, 1.064, 5.873], [6.907, 1.758, 1.061], [6.505, 8.367, 0.077], [0.483, 6.896, 6.132]], "B": [[6.836, 0.419, 3.729], [8.524, 3.822, 6.199], [2.906, 7.036, 4.583], [6.812, 8.896, 3.587], [4.742, 9.893, 3.468], [7.086, 0.495, 7.754], [5.058, 10.68, 10.894], [3.007, 2.796, 9.396], [7.238, 8.244, 6.735], [2.214, 5.21, 9.35]], "O": [[7.505, 10.013, 3.714], [2.186, 0.617, 1.403], [2.841, 6.422, 9.281], [10.75, 6.048, 7.479], [2.863, 1.4, 3.818], [3.978, 1.967, 8.785], [6.022, 8.721, 6.268], [1.766, 6.488, 5.052], [4.001, 10.325, 10.074], [7.906, 8.604, 10.076], [1.109, 10.397, 3.58], [9.203, 4.886, 9.35], [8.815, 5.766, 2.651], [10.881, 4.478, 3.529], [1.807, 0.141, 7.908], [4.327, 5.28, 1.302], [7.584, 7.65, 3.745], [7.309, 7.454, 7.828], [9.927, 6.65, 4.851], [1.126, 2.987, 1.712], [6.916, 7.199, 1.283], [10.201, 7.273, 9.873], [2.426, 3.962, 3.847], [5.733, 9.788, 0.7], [10.018, 0.333, 5.039], [4.441, 2.793, 5.314], [4.612, 3.119, 2.749], [2.188, 2.25, 10.302], [10.875, 1.183, 0.123], [9.859, 0.362, 2.403], [3.789, 8.915, 7.861], [7.189, 1.145, 4.943], [5.508, 8.753, 3.337], [7.244, 2.979, 9.341], [1.706, 8.841, 9.469], [4.921, 6.635, 7.394], [8.169, 0.04, 7.19], [6.268, 5.262, 2.998], [3.666, 7.891, 5.38], [1.746, 5.537, 1.803], [6.841, 1.153, 2.615], [5.307, 0.067, 4.114], [8.588, 4.432, 4.939], [3.419, 6.817, 3.328], [7.798, 4.494, 7.152], [6.379, 1.68, 7.264], [6.449, 3.479, 1.007], [9.105, 2.649, 6.421], [6.413, 0.114, 8.885], [0.652, 8.552, 6.595], [8.406, 8.468, 6.029], [3.165, 7.589, 0.765], [5.363, 7.677, 9.784], [3.018, 4.112, 9.076], [4.293, 0.233, 6.639], [6.554, 5.405, 9.233], [8.298, 1.011, 0.336], [9.892, 9.65, 0.406], [5.473, 1.138, 0.031], [3.52, 9.908, 2.939], [0.885, 5.099, 9.638], [10.014, 9.631, 8.751], [9.962, 8.951, 3.767]], "Si": [[9.478, 8.75, 10.022], [3.572, 2.84, 3.939], [7.323, 6.377, 2.54], [1.321, 4.252, 2.692], [6.023, 6.765, 8.588], [1.336, 1.778, 0.653], [10.477, 5.88, 9.065], [5.434, 4.269, 1.962], [9.661, 0.306, 0.783], [10.432, 10.528, 3.7], [9.025, 8.04, 4.637], [3.177, 6.337, 1.805], [9.566, 5.221, 3.976], [7.772, 4.424, 8.776], [4.545, 8.062, 6.688], [2.394, 0.145, 2.928]], "Ti": [[3.506, 10.794, 8.237], [5.835, 1.873, 9.195], [0.738, 9.529, 8.078], [5.367, 1.289, 5.694], [3.263, 8.05, 9.923]]}}, "run_times": ["melt and quench on the learned potential PET-MAD-S 1.6 (with VASP's single points, to correct its pressure), 6 runs (98 to 101 atoms): 6,265 to 8,090 s each on 4 vCPUs (AMD EPYC).", "r²SCAN+rVV10 relaxation in VASP, 6 runs (98 to 101 atoms): 427 to 2,849 s each on 16 vCPUs (AMD EPYC).", "r²SCAN response to a field in VASP, 4 runs (98 to 101 atoms): 1,541 to 2,054 s each on 16 vCPUs (AMD EPYC).", "r²SCAN response to a field in VASP (again, by damped steps, as the Born charges had missed their sum rule), 3 runs (98 to 101 atoms): 1,457 to 3,091 s each on 16 vCPUs (AMD EPYC).", "r²SCAN+rVV10 force constants in VASP, 4 runs (98 to 101 atoms): 548 to 911 s each on 16 vCPUs (AMD EPYC).", "r²SCAN+rVV10 elastic constants in VASP, 5 runs (98 to 101 atoms): 1,032 to 1,222 s each on 16 vCPUs (AMD EPYC).", "HSE06 levels in VASP, 4 runs (98 to 101 atoms): 158 to 163 s each on 16 vCPUs (AMD EPYC).", "r²SCAN optical spectrum in VASP, 4 runs (98 to 101 atoms): 334 to 849 s each on 16 vCPUs (AMD EPYC, Intel Xeon).", "r²SCAN+rVV10 elastic constants in VASP, with no result: 1,262 s on 16 vCPUs (AMD EPYC)."]}